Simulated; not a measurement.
{"formula": "Ba3RuN3", "space_group": "P6_3/m", "property": "electric field gradients and quadrupole couplings", "method": {"name": "r²SCAN", "program": "dft", "known_error": "In our tests on 74 crystals, none a known magnet or with a U, 83 quadrupole couplings lay typically 10% from the measured ones, but small ones can be far off, and in four salts with nearly degenerate d orbitals Fe's Mössbauer splittings were mostly 1.6 to 3 times too large."}, "notes": ["The gradients are for atoms at rest. Vzz is the tensor's principal value of largest size. A coupling is the size of eQVzz/h, for the isotope's tabulated quadrupole moment Q (Stone, IAEA, INDC(NDS)-0833, 2021).", "The gradients are those of the magnetic state, whose order, uneven filling of the orbitals or slight distortion can give a site a gradient or an asymmetry that the structure's symmetry forbids. Where it makes a site's atoms differ, the largest is given. An NQR line leaves out the hyperfine field of that order, which would split it.", "The remaining notes are on the crystal's structure and ground state.", "r²SCAN can give a metal moments that are too large, or that the real one lacks, and can choose the wrong order."], "caution": "Some of these results are doubtful; see the notes after them.", "values": {"sites": {"Ba": {"Vzz_1e21_V_per_m2": 10.8, "asymmetry": 0.05, "isotope": "137Ba", "quadrupole_coupling_size_MHz": 61.8, "highest_NQR_line_MHz": 30.9}, "Ru": {"Vzz_1e21_V_per_m2": 2.78, "asymmetry": 0.0, "isotope": "101Ru", "quadrupole_coupling_size_MHz": 31.0, "highest_NQR_line_MHz": 9.29}, "N": {"Vzz_1e21_V_per_m2": 0.42, "asymmetry": 0.32, "Vzz_axis": "along c", "isotope": "14N", "quadrupole_coupling_size_MHz": 0.207, "highest_NQR_line_MHz": 0.172}}}, "structure": {"cell": {"a": 8.23, "c": 5.554}, "sites": [["Ba", "6h", 0.362, 0.0935, 0.25], ["Ru", "2c", "1/3", "2/3", 0.25], ["N", "6h", 0.1201, 0.6859, 0.25]], "relaxed_in": "r²SCAN", "starting_structure": "a calculated one from the Materials Project"}, "ground_state": {"method": "r²SCAN", "program": "dft", "energy_above_hull_meV_per_atom": 0, "magnetic_order": "antiferromagnetic"}, "notes_on_the_results": {"notes": ["By Löwdin's projections, N's p orbital along the axis of Vzz holds 1.34 electrons, and the two across it 1.36 each on average. These counts move charge from anions to cations, so they compare only between sites with like neighbours, and to about 0.03 electron. In our tests an imbalance of under 0.2 electron followed the gradient poorly.", "At Ba and Ru, a coarser mesh of k-points may change the gradient by up to a quarter, or by 0.04 × 10²¹ V/m² where it is small.", "The remaining notes are on the crystal's structure and ground state.", "The ground state's bands, in r²SCAN, touch or overlap only slightly, and that functional can close a real gap.", "The ground state leaves out spin–orbit coupling, which is strong on Ru, and can change or remove the moments, and with them the order and any gap."]}, "run_times": {"this_property": ["r²SCAN single point with electric field gradients, 2 runs (28 atoms, spin-polarised): 43 s (81 k-points) and 83 s (192 k-points) on 16 vCPUs (AMD EPYC).", "r²SCAN single point (28 atoms, 144 k-points, spin-polarised): 76 s on 16 vCPUs (AMD EPYC).", "Together these used 54 vCPU-minutes."]}}